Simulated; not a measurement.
{"formula": "Na3Bi2InS6", "space_group": "C2/m", "property": "band gap", "method": {"name": "HSE06, without phonons or spin–orbit coupling, but for the values that name the coupling", "program": "dft", "known_error": "In our tests on 56 compounds of Tl, Pb or Bi, HSE06 without spin–orbit coupling missed the measured gap by 0.5 eV on average, and was usually too wide."}, "notes": ["HSE06's band edges were sought on its k-mesh, at points where the ground state's bands lie at or near their edges, and where its own levels pointed to a narrower gap. So a place that symmetry doesn't fix is usually taken from those bands, and is only rough.", "The change that spin–orbit coupling makes to the gap is from HSE06 made self-consistent with it.", "In our tests on 16 gaps under 4 eV, HSE06 with the coupling was 0.2 eV narrower than measured on average, and it can be 1 eV narrower in an ionic crystal.", "Coordinates of k are in the reciprocal axes of the conventional cell."], "structure": {"cell": {"a": 6.888, "b": 11.943, "c": 7.091, "beta": 108.96}, "sites": [["Na", "2a", 0, 0, 0], ["Na", "4g", 0, 0.3304, 0], ["Bi", "4h", 0, 0.1664, 0.5], ["In", "2d", 0, 0.5, 0.5], ["S", "4i", 0.2616, 0, 0.7301], ["S", "8j", 0.2359, 0.3419, 0.7325]], "relaxed_in": "r²SCAN", "starting_structure": "a calculated one from the Alexandria database"}, "values": {"band_gap_eV": 2.4, "gap_type": "indirect", "valence_top_at": "zone-boundary point k = (0, 1, 0)", "conduction_bottom_at": "near k = (0.35, 1, −0.38)", "least_direct_gap_eV": 2.67, "least_direct_gap_at": "near k = (0.02, 0, 0.24)", "band_gap_with_spin_orbit_eV": 1.88, "least_direct_gap_with_spin_orbit_eV": 2.13}, "ground_state": {"method": "r²SCAN", "program": "dft", "energy_above_hull_meV_per_atom": 10, "band_gap_eV": 2.0, "band_gap_with_spin_orbit_eV": 1.57, "magnetic_order": "none"}, "run_times": {"this_property": ["HSE06 single point with band energies, 2 runs (12 atoms): 15 s (18 k-points, bands at 3 k-points) and 21 s (36 k-points, bands at 8 k-points) on 16 vCPUs (AMD EPYC).", "HSE06+SOC single point with band energies (12 atoms, 18 k-points, bands at 3 k-points): 67 s on 16 vCPUs (AMD EPYC).", "Together these used 27 vCPU-minutes."]}}